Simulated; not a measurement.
{"formula": "Mn2RuSe4", "space_group": "C2/m", "property": "Bader charges", "method": {"name": "r²SCAN, with Bader's analysis of the density", "program": "our DFT code", "known_error": "In our tests on over 100 crystals, our DFT code's and VASP's mean charges of an element differed by 0.01 e in the median, and by about 0.3 e at most, in perchlorates, where our DFT code's match a calculation with all the electrons."}, "notes": ["A Bader charge is not an oxidation state: in a salt it's usually smaller, and in an alloy it also counts how the atoms share the space.", "Our own script averages the atoms' charges, and gives any maximum of the density on a bond between two like atoms of a non-metal or metalloid to those atoms.", "Electrons between the atoms, as in an electride, count as an atom's unless the density has a maximum there.", "The remaining notes are on the crystal's structure and ground state.", "Without a U, r²SCAN can turn an insulating sulfide or selenide with moments into a metal, as r²SCAN did GaV₄S₈ in our tests, though most such metals had no gap in HSE06 either.", "r²SCAN can give a metal moments that are too large, or that the real one lacks, and can choose the wrong order."], "structure": {"cell": {"a": 12.55, "b": 3.803, "c": 6.444, "beta": 118.27}, "sites": [["Mn", "4i", 0.2653, 0, 0.2909], ["Ru", "2a", 0, 0, 0], ["Se", "4i", 0.109, 0, 0.4404], ["Se", "4i", 0.3715, 0, 0.0236]], "relaxed_in": "r²SCAN", "starting_structure": "a calculated one from the Alexandria database"}, "values": {"mean_charges_e": {"Mn": 1.15, "Ru": 0.44, "Se": -0.69}, "mean_basin_volumes_Å3": {"Mn": 11.4, "Ru": 15.4, "Se": 24.3}}, "ground_state": {"method": "r²SCAN", "program": "our DFT code", "energy_above_hull_meV_per_atom": 135, "magnetic_order": "ferromagnetic"}, "run_times": {"this_property": ["Our DFT code, r²SCAN single point with Bader charges (7 atoms, 784 k-points, spin-polarised): 56 s on 16 vCPUs (AMD EPYC)."]}}